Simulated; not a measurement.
{"formula": "ZnGeAs2", "space_group": "I-42d", "property": "sound and Debye temperature", "units": {"Debye temperature": "K", "longitudinal speed of sound": "km/s", "transverse speed of sound": "km/s"}, "notes": ["The starting structure is a measured one from the Crystallography Open Database, with 8 atoms in the primitive cell.", "A method without structure_from relaxed the crystal itself. Its time sums all of its runs on this crystal, with any search of magnetic orders. A method with structure_from starts from that ground state, whose runs its time leaves out, and so does one with relaxed_again_from, which then relaxes the crystal by its own method. Runs on elements and free atoms, which many crystals share, are mostly left out too. Machines differ, so like runs' times can differ severalfold. K-points are counted before symmetry."], "calculated": {"the local density approximation": [{"method": "LDA, from the elastic constants", "program": "our DFT code", "structure_from": "LDA", "calculation": "Christoffel's equation for sound", "values": {"longitudinal speed of sound": 4.87, "transverse speed of sound": 2.79, "Debye temperature": 328}, "vCPU_hours": 2.9, "longest_run": "Our DFT code, LDA relaxation in a fixed cell for the elastic constants (8 atoms, 12×12×12 k-mesh, 5 steps): 4.5 min on 16 vCPUs (Intel Xeon)"}], "GGAs": [{"method": "AM05, from the elastic constants", "program": "VASP 6.6.1", "structure_from": "AM05", "calculation": "Christoffel's equation for sound", "values": {"longitudinal speed of sound": 4.76, "transverse speed of sound": 2.77, "Debye temperature": 321}}, {"method": "BLYP, from the elastic constants", "program": "our DFT code", "structure_from": "BLYP", "calculation": "Christoffel's equation for sound", "values": {"longitudinal speed of sound": 4.45, "transverse speed of sound": 2.68, "Debye temperature": 299}, "vCPU_hours": 2.7, "longest_run": "Our DFT code, BLYP relaxation in a fixed cell for the elastic constants (8 atoms, 12×12×12 k-mesh, 4 steps): 4.1 min on 16 vCPUs (Intel Xeon)"}, {"method": "PBE, from the elastic constants", "program": "our DFT code", "structure_from": "PBE", "calculation": "Christoffel's equation for sound", "values": {"longitudinal speed of sound": 4.63, "transverse speed of sound": 2.7, "Debye temperature": 309}, "vCPU_hours": 2.4, "longest_run": "Our DFT code, PBE relaxation in a fixed cell for the elastic constants (8 atoms, 12×12×12 k-mesh, 5 steps): 3.5 min on 16 vCPUs (AMD EPYC)"}, {"method": "PBEsol, from the elastic constants", "program": "our DFT code", "structure_from": "PBEsol", "calculation": "Christoffel's equation for sound", "values": {"longitudinal speed of sound": 4.77, "transverse speed of sound": 2.74, "Debye temperature": 319}, "vCPU_hours": 2.7, "longest_run": "Our DFT code, PBEsol relaxation in a fixed cell for the elastic constants (8 atoms, 12×12×12 k-mesh, 5 steps): 2.9 min on 16 vCPUs (Intel Xeon)"}, {"method": "revPBE, from the elastic constants", "program": "our DFT code", "structure_from": "revPBE", "calculation": "Christoffel's equation for sound", "values": {"longitudinal speed of sound": 4.56, "transverse speed of sound": 2.69, "Debye temperature": 305}, "vCPU_hours": 3.4, "longest_run": "Our DFT code, revPBE relaxation in a fixed cell for the elastic constants (8 atoms, 12×12×12 k-mesh, 4 steps): 5.5 min on 16 vCPUs (Intel Xeon)"}, {"method": "RPBE, from the elastic constants", "program": "our DFT code", "structure_from": "RPBE", "calculation": "Christoffel's equation for sound", "values": {"longitudinal speed of sound": 4.53, "transverse speed of sound": 2.69, "Debye temperature": 304}, "vCPU_hours": 3.1, "longest_run": "Our DFT code, RPBE relaxation in a fixed cell for the elastic constants (8 atoms, 12×12×12 k-mesh, 4 steps): 4.4 min on 16 vCPUs (Intel Xeon)"}], "GGAs with dispersion forces": [{"method": "BEEF-vdW, from the elastic constants", "program": "VASP 6.6.1", "structure_from": "BEEF-vdW", "calculation": "Christoffel's equation for sound", "values": {"longitudinal speed of sound": 4.55, "transverse speed of sound": 2.69, "Debye temperature": 305}}, {"method": "optB86b-vdW, from the elastic constants", "program": "VASP 6.6.1", "structure_from": "optB86b-vdW", "calculation": "Christoffel's equation for sound", "values": {"longitudinal speed of sound": 4.67, "transverse speed of sound": 2.7, "Debye temperature": 312}}, {"method": "optB88-vdW, from the elastic constants", "program": "VASP 6.6.1", "structure_from": "optB88-vdW", "calculation": "Christoffel's equation for sound", "values": {"longitudinal speed of sound": 4.62, "transverse speed of sound": 2.68, "Debye temperature": 308}}, {"method": "PBE+D3, from the elastic constants", "program": "our DFT code", "structure_from": "PBE+D3", "calculation": "Christoffel's equation for sound", "values": {"longitudinal speed of sound": 4.74, "transverse speed of sound": 2.72, "Debye temperature": 316}, "vCPU_hours": 2.7, "longest_run": "Our DFT code, PBE+D3 relaxation in a fixed cell for the elastic constants (8 atoms, 12×12×12 k-mesh, 5 steps): 3.7 min on 16 vCPUs (AMD EPYC)"}, {"method": "rev-vdW-DF2, from the elastic constants", "program": "VASP 6.6.1", "structure_from": "rev-vdW-DF2", "calculation": "Christoffel's equation for sound", "values": {"longitudinal speed of sound": 4.64, "transverse speed of sound": 2.69, "Debye temperature": 310}}, {"method": "revPBE+D3, from the elastic constants", "program": "our DFT code", "structure_from": "revPBE+D3", "calculation": "Christoffel's equation for sound", "values": {"longitudinal speed of sound": 4.77, "transverse speed of sound": 2.71, "Debye temperature": 316}, "vCPU_hours": 3.0, "longest_run": "Our DFT code, revPBE+D3 relaxation in a fixed cell for the elastic constants (8 atoms, 12×12×12 k-mesh, 5 steps): 4.2 min on 16 vCPUs (Intel Xeon)"}, {"method": "rVV10, from the elastic constants", "program": "VASP 6.6.1", "structure_from": "rVV10", "calculation": "Christoffel's equation for sound", "values": {"longitudinal speed of sound": 4.56, "transverse speed of sound": 2.64, "Debye temperature": 300}}, {"method": "vdW-DF-cx, from the elastic constants", "program": "VASP 6.6.1", "structure_from": "vdW-DF-cx", "calculation": "Christoffel's equation for sound", "values": {"longitudinal speed of sound": 4.72, "transverse speed of sound": 2.71, "Debye temperature": 315}}, {"method": "vdW-DF2, from the elastic constants", "program": "VASP 6.6.1", "structure_from": "vdW-DF2", "calculation": "Christoffel's equation for sound", "values": {"longitudinal speed of sound": 4.31, "transverse speed of sound": 2.56, "Debye temperature": 284}}, {"method": "vdW-DF3-opt2, from the elastic constants", "program": "VASP 6.6.1", "structure_from": "vdW-DF3-opt2", "calculation": "Christoffel's equation for sound", "values": {"longitudinal speed of sound": 4.66, "transverse speed of sound": 2.7, "Debye temperature": 311}}], "meta-GGAs": [{"method": "MS2, from the elastic constants", "program": "VASP 6.6.1", "structure_from": "MS2", "calculation": "Christoffel's equation for sound", "values": {"longitudinal speed of sound": 4.9, "transverse speed of sound": 2.86, "Debye temperature": 334}}, {"method": "OFR2, from the elastic constants", "program": "VASP 6.6.1", "structure_from": "OFR2", "calculation": "Christoffel's equation for sound", "values": {"longitudinal speed of sound": 4.8, "transverse speed of sound": 2.8, "Debye temperature": 327}}, {"method": "revTPSS, from the elastic constants", "program": "VASP 6.6.1", "structure_from": "revTPSS", "calculation": "Christoffel's equation for sound", "values": {"longitudinal speed of sound": 4.69, "transverse speed of sound": 2.71, "Debye temperature": 314}}, {"method": "r²SCAN+D3, from the elastic constants", "program": "our DFT code", "structure_from": "r²SCAN+D3", "calculation": "Christoffel's equation for sound", "values": {"longitudinal speed of sound": 4.96, "transverse speed of sound": 2.88, "Debye temperature": 336}, "vCPU_hours": 1.2, "longest_run": "Our DFT code, r²SCAN+D3 relaxation in a fixed cell for the elastic constants (8 atoms, 288 k-points, 5 steps): 2.6 min on 16 vCPUs (Intel Xeon)"}, {"method": "r²SCAN+D4, from the elastic constants", "program": "our DFT code", "structure_from": "r²SCAN+D4", "calculation": "Christoffel's equation for sound", "values": {"longitudinal speed of sound": 4.95, "transverse speed of sound": 2.88, "Debye temperature": 336}, "vCPU_hours": 1.7, "longest_run": "Our DFT code, r²SCAN+D4 relaxation in a fixed cell for the elastic constants (8 atoms, 288 k-points, 5 steps): 3.4 min on 16 vCPUs (Intel Xeon)"}, {"method": "r²SCAN+rVV10, from the elastic constants", "program": "our DFT code", "structure_from": "r²SCAN+rVV10", "calculation": "Christoffel's equation for sound", "values": {"longitudinal speed of sound": 4.95, "transverse speed of sound": 2.87, "Debye temperature": 334}, "vCPU_hours": 2.0, "longest_run": "Our DFT code, r²SCAN+rVV10 relaxation in a fixed cell for the elastic constants (8 atoms, 288 k-points, 5 steps): 2.4 min on 16 vCPUs (Intel Xeon)"}, {"method": "r²SCAN, from the elastic constants", "program": "our DFT code", "structure_from": "r²SCAN", "calculation": "Christoffel's equation for sound", "values": {"longitudinal speed of sound": 4.92, "transverse speed of sound": 2.88, "Debye temperature": 334}, "vCPU_hours": 0.86, "longest_run": "Our DFT code, r²SCAN relaxation in a fixed cell for the elastic constants (8 atoms, 288 k-points, 4 steps): 65 s on 16 vCPUs (AMD EPYC)"}, {"method": "r²SCAN, from the elastic constants", "program": "VASP 6.6.1", "structure_from": "r²SCAN", "calculation": "Christoffel's equation for sound", "values": {"longitudinal speed of sound": 4.93, "transverse speed of sound": 2.88, "Debye temperature": 334}}, {"method": "SCAN, from the elastic constants", "program": "VASP 6.6.1", "structure_from": "SCAN", "calculation": "Christoffel's equation for sound", "values": {"longitudinal speed of sound": 4.9, "transverse speed of sound": 2.86, "Debye temperature": 332}}], "hybrid functionals": [{"method": "B3LYP, from the polycrystal's moduli", "program": "our DFT code", "structure_from": "B3LYP", "calculation": "small strains in a hybrid", "notes": ["Our DFT code strained the relaxed crystal in B3LYP. Its stresses are corrected for a coarse k-mesh by runs of r²SCAN."], "values": {"Debye temperature": 329}, "vCPU_hours": 6.3, "longest_run": "Our DFT code, r²SCAN relaxation in a fixed cell for the elastic constants (8 atoms, 12×12×12 k-mesh, 5 steps): 4.8 min on 16 vCPUs (Intel Xeon)"}, {"method": "HSE06+D3, from the polycrystal's moduli", "program": "our DFT code", "structure_from": "HSE06+D3", "calculation": "small strains in HSE06", "notes": ["Our DFT code strained the relaxed crystal in HSE06+D3. Its stresses are corrected for a coarse k-mesh by runs of r²SCAN+rVV10."], "values": {"Debye temperature": 340}, "vCPU_hours": 4.5, "longest_run": "Our DFT code, r²SCAN+rVV10 relaxation in a fixed cell for the elastic constants (8 atoms, 288 k-points, 5 steps): 3.1 min on 16 vCPUs (Intel Xeon)"}, {"method": "HSE06, from the polycrystal's moduli", "program": "our DFT code", "structure_from": "HSE06", "calculation": "small strains in HSE06", "notes": ["Our DFT code strained the relaxed crystal in HSE06. Its stresses are corrected for a coarse k-mesh by runs of r²SCAN."], "values": {"Debye temperature": 335}, "vCPU_hours": 6.5, "longest_run": "Our DFT code, HSE06 relaxation in a fixed cell for the elastic constants (8 atoms, 75 k-points, 2 steps): 6.5 min on 16 vCPUs (Intel Xeon)"}, {"method": "HSEsol, from the polycrystal's moduli", "program": "our DFT code", "structure_from": "HSEsol", "calculation": "small strains in a hybrid", "notes": ["Our DFT code strained the relaxed crystal in HSEsol. Its stresses are corrected for a coarse k-mesh by runs of r²SCAN."], "values": {"Debye temperature": 341}, "vCPU_hours": 4.1, "longest_run": "Our DFT code, HSEsol relaxation in a fixed cell for the elastic constants (8 atoms, 75 k-points, 2 steps): 7.2 min on 16 vCPUs (AMD EPYC)"}, {"method": "PBE0, from the polycrystal's moduli", "program": "our DFT code", "structure_from": "PBE0", "calculation": "small strains in a hybrid", "notes": ["Our DFT code strained the relaxed crystal in PBE0. Its stresses are corrected for a coarse k-mesh by runs of r²SCAN."], "values": {"Debye temperature": 337}, "vCPU_hours": 2.9, "longest_run": "Our DFT code, PBE0 relaxation in a fixed cell for the elastic constants (8 atoms, 75 k-points, 2 steps): 3.0 min on 16 vCPUs (AMD EPYC)"}, {"method": "r²SCAN0, from the polycrystal's moduli", "program": "our DFT code", "structure_from": "r²SCAN0", "calculation": "small strains in a hybrid", "notes": ["Our DFT code strained the relaxed crystal in r²SCAN0. Its stresses are corrected for a coarse k-mesh by runs of r²SCAN."], "values": {"Debye temperature": 349}, "vCPU_hours": 3.4, "longest_run": "Our DFT code, r²SCAN0 relaxation in a fixed cell for the elastic constants (8 atoms, 75 k-points, 2 steps): 2.7 min on 16 vCPUs (AMD EPYC)"}, {"method": "r²SCANh, from the polycrystal's moduli", "program": "our DFT code", "structure_from": "r²SCANh", "calculation": "small strains in a hybrid", "notes": ["Our DFT code strained the relaxed crystal in r²SCANh. Its stresses are corrected for a coarse k-mesh by runs of r²SCAN."], "values": {"Debye temperature": 342}, "vCPU_hours": 3.3, "longest_run": "Our DFT code, r²SCANh relaxation in a fixed cell for the elastic constants (8 atoms, 75 k-points, 2 steps): 2.6 min on 16 vCPUs (AMD EPYC)"}]}, "without_a_value": [{"methods": ["Christoffel's equation for sound, on LAK in VASP"], "why": "It ran, and gave no value of this that we count. Its report says: Sound, from the elastic constants by VASP's LAK: not settled. Two cells with opposite strains lie on average 0.06 meV per atom lower than they would if their stress were linear in the strain, so the stresses give no reliable elastic constants. That happens where the atoms are about to shift off their places, and any strain of that kind tips them."}]}